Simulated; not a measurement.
{"formula": "Hf2Fe2Si2C", "space_group": "C2/m", "property": "magnetocrystalline anisotropy and orbital moments", "method": {"name": "r²SCAN with spin–orbit coupling, in the projected form, by second variation, summed by tetrahedra", "program": "dft", "known_error": "On 20 ferromagnetic metals in our tests, given their measured structures and orders, it had the measured easy direction for 16 and the anisotropy constant within a factor of two for 10, but another order can reverse its sign. r²SCAN has no unique form for spins that can tilt. On 60 random magnets with small cells, in the DFT code but with smearing, older PAW data and coarser k-meshes, the spin–orbit part in its multicollinear form, which we trust less, differed from the projected form's by a median of 21%, and had the other sign for 6. In the projected form, second variation came within 10% of self-consistent runs for 56 of the 58 of those that had both."}, "notes": ["With so heavy an element, second variation can be a third off a self-consistent result.", "The anisotropy is for 0 K, and includes the dipolar energy. We haven't tested the orbital moments against measurements.", "The remaining notes are on the crystal's structure and ground state.", "r²SCAN puts the magnetic metals Cr, Fe and Co too low in energy beside many of their compounds, so one that has been made can seem unstable, most of all where that element is among its competing phases."], "caution": "The crystal's structure or ground state is in some doubt; see the notes after the results.", "values": {"anisotropy_constant_MJ_per_m3": 0.27, "anisotropy_energy_meV_per_magnetic_atom": 0.077, "easy_axis": "[3 0 −2]", "hard_axis": "[0.52 0 1]", "direction_is_clear_of_the_k_point_error": true, "orbital_moments_μB": {"spins along [3 0 −2]": {"Hf": -0.005, "Fe": 0.036}, "spins along b": {"Hf": -0.004, "Fe": 0.036}}}, "structure": {"cell": {"a": 10.012, "b": 3.678, "c": 6.372, "beta": 127.84}, "sites": [["Hf", "4i", 0.4378, 0, 0.7055], ["Fe", "4i", 0.2062, 0, 0.0974], ["Si", "4i", 0.1515, 0, 0.6897], ["C", "2a", 0, 0, 0]], "relaxed_in": "r²SCAN", "starting_structure": "a calculated one from the Alexandria database"}, "ground_state": {"method": "r²SCAN", "program": "dft", "energy_above_hull_meV_per_atom": 127, "magnetic_order": "antiferromagnetic", "kind_of_order_is_decided_in_this_method": false}, "notes_on_the_results": {"notes": ["In the calculated order, spins are opposed in all of the Fe–Fe pairs at 2.65 Å and in all at 3.51 Å. The real crystal's pattern can be another.", "Spin–orbit coupling is added to the collinear state by second variation. In r²SCAN the spin moments within atomic spheres are Fe ±0.65 μB.", "The easiest direction is [3 0 −2]. Spins along b cost 0.077 meV per magnetic atom more, and along [0.52 0 1], the hardest, 0.184. The barrier between the first two is K = 0.266 MJ/m³, to within about 0.016 from the k-points and how they are summed.", "In meV per magnetic atom, the energy along b less that along [3 0 −2] is made of +0.081 from spin–orbit coupling in second variation with smearing, −0.003 from removing the smearing and −0.001 from the dipolar fields between the atoms (without a sample's shape). Half the change in each element's spin–orbit energy is Hf +0.040, Fe +0.036, Si +0.001, C +0.000. That splits what two elements cause together equally between them, and would add up to the first part if second order were exact.", "Orbital moments are means over a site's atoms, projected on orthogonalised (Löwdin) atomic orbitals, in second variation, and positive where parallel to the atom's spin.", "The dipolar part is summed over the spin density of the run without spin–orbit coupling. It leaves out each atom's field on itself, taking an atom to be all the points that lie nearest to it. With touching spheres as the atoms, it would be −0.002 meV per magnetic atom, in place of −0.001.", "In its projected form, r²SCAN sees the spin density only along the direction that is being tested, so a tilt of the spins away from that direction has no exchange field.", "The moments in this calculation differ from the ground state's by up to 0.10 μB, so it may be in another electronic state, with another anisotropy.", "The finest k-mesh has 1,800 points. The directions' energies are summed on it by tetrahedra, which have no smearing but converge more slowly with the k-mesh. The density, the spin and orbital moments and the elements' shares have a Gaussian smearing of 0.1 eV. The PAW data and the cutoff, of 561 eV, are the defaults of the DFT code.", "The remaining notes are on the crystal's structure and ground state.", "DFT often gives a metal weak moments that the real one lacks, so this one's may not be real."]}, "run_times": {"this_property": ["r²SCAN single point (14 atoms, 225 k-points, spin-polarised): 72 s on 8 vCPUs (Intel Xeon).", "NumPy and SciPy, dipolar sum over the spin density: 6 s on 8 vCPUs (Intel Xeon).", "r²SCAN single point with force-theorem magnetic anisotropy, continued from the converged state (14 atoms, 225 k-points, 1,800-point k-mesh for the non-self-consistent bands, spin-polarised): 13 min on 8 vCPUs (Intel Xeon).", "Together these used 1.9 vCPU-hours."]}}